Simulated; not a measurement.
{"title": "Electromigration barriers: the Ta adatom on TaSi2(11-20)", "crystal": {"formula": "TaSi2", "structure": "C40", "space group": "P6_222 (180)", "r²SCAN conventional cell's edges in Å, and its angles": [4.777, 4.777, 6.557, 90.0, 90.0, 120.0]}, "face": "An ideal cut, bare and relaxed, with no search for a reconstruction or segregation. It has Si and Ta outermost. Of this plane's 2 ideal cuts it's the lowest in r²SCAN, at the exact composition. Those cuts are all between whole layers. A face with only part of its top layer wasn't among them, and can be lower.", "method": "Plane-wave PAW DFT, in a periodic slab of 72 atoms, 8.4 Å thick, with its lowest layers held, about 15 Å of vacuum and a dipole correction, at the perfect crystal's lattice at 0 K, with no spin–orbit coupling or zero-point energy. The learned potential PET-MAD proposed the starting structures, and gives none of the values. Structures and vibrations are r²SCAN's, without spin, with 0.25 eV of Gaussian smearing and k-points about 0.24 Å⁻¹ apart. Energies are single points on an interpolated mesh that is twice as fine, extrapolated from 0.15 eV of smearing to none, each with a search for lower electronic and magnetic states at 0.30 Å⁻¹. PBEsol and RPBE take those structures, scaled to their own volumes of the crystal. The smooth cutoff's middle is 360 eV in r²SCAN and 360 eV in the others.", "lab_check": "This method missed its lab check. The main method differed from 11 measured barriers of a metal's own adatom, on faces of Al, Cu, Ir, Rh and W, by 22% on average (9 too high), and gave no value for 1 more. Our limit for passing is 20%. Vacancies, formation energies and compounds' faces are unchecked.", "our_tests": "In r²SCAN, on pure metals, larger slabs moved 47 defects' easiest barriers on average by 5% of their mean size (0.29 eV at most, and 8 by over 10%), their formation energies by 10% (0.22 eV, and 22), and 39 activation energies by 4% (0.28 eV, and 7). Denser k-points moved barriers and activation energies by under 1% on average, and δD's prefactor by up to twofold. Compounds' faces weren't tested so. A search can miss a lower form or route. ", "about": "As this defect travels it carries 1 Ta atom with it. A migration barrier is the highest saddle of the lowest route found on which the defect advances without end, over the lowest form that has the same atoms, which needn't lie on that route. How much it carries depends on its number too, so the activation energy adds its formation energy, with atoms taken from or given to the bulk. That is an effective energy at 300 °C, with the chemical potentials that the bulk's single defects set at the exact composition. δD is its number per area in equilibrium, with its vibrations' entropy, times its diffusion coefficient and an atom's volume, on a terrace with no steps or thermal expansion. Neither δD nor the activation energy is given where it forms for under 0.15 eV in this slab, since a face with so cheap a defect wouldn't stay as it was cut. Rates are from classical harmonic transition-state theory, with the forms in equilibrium with each other, and are poor for barriers under about 0.15 eV. All methods use r²SCAN's vibrations of all the free atoms, in which any mode under 0.8 THz counts as that, but for a saddle's unstable one. Diffusion is that of a walk on the listed hops. A hop with no prefactor of its own takes that of r²SCAN's limiting one, and a form with no vibrations of its own takes the entropy of r²SCAN's lowest. The walk's count of parallel paths can be threefold off. The temperatures stand for a working chip, an accelerated test and the hottest step in making its wiring, at zero pressure. The current's force isn't calculated here. Lengths are in Å, volumes in Å³, charges in e and moments in μB. Directions have three indices. Bader charges are rough, and are left out where the program found their basins unstable.", "search": {"about": "The potential tried the extra atom's hops, alone and in exchange with a neighbour. The defect could have at most two further misplaced atoms or empty sites, within about 5 Å, and no deeper than 1.6 Å. That width left out its displaced neighbours. A second search, from another seed, went on from the first. It sought no saddle over 7 eV. r²SCAN screened the likely hops by single points, and refined the lowest routes by climbing-image elastic bands.", "on the potential": {"forms": 42, "elastic bands": 1447}, "in r²SCAN": {"single points": 43, "relaxations": 9, "elastic bands": 11}}, "supercell": [[6.5569, -8.2733, 0.0], [6.5569, 8.2733, 0.0], [0.0, 0.0, 23.0]], "top layers of the clean face, in r²SCAN": {"Si": {"mean Bader charge": -0.46}, "Ta": {"mean Bader charge": 0.91}}, "forms, with energies over each method's lowest": [{"form": 1, "energy, eV": {"r²SCAN": 0.0, "PBEsol": 0.0, "RPBE": 0.0}, "in r²SCAN": {"parts": [{"part": "Ta adatom", "height over the top": -0.93, "straight beneath": "Ta, 2.8 down", "neighbours": {"Si": "2 at 2.55, 2 at 2.58, 2 at 2.66", "Ta": "1 at 2.76, 2 at 3.08"}, "Bader charge": 0.95}], "dumbbell": "Ta and Si share Si's site, 2.55 Å apart.", "other atoms far off any site, with that distance": [["Si", 1.73], ["Si", 1.72]], "structure": {"elements, in order": "Si16Ta8Si32Ta17", "positions": [[5.4641, 5.4473, 6.5], [5.4641, 2.8261, 6.5], [3.2785, 3.4814, 7.635], [7.6497, -3.4814, 7.635], [3.2785, 0.6553, 7.7533], [7.6497, -0.6553, 7.7533], [5.4641, 1.3106, 8.8883], [12.0211, -1.3106, 8.8883], [5.4641, -2.8261, 6.5], [5.4641, -5.4473, 6.5], [9.8354, 3.4814, 7.635], [7.6497, 4.792, 7.635], [9.8354, 0.6553, 7.7533], [1.0928, -0.6553, 7.7533], [12.0211, 1.3106, 8.8883], [5.4641, -1.3106, 8.8883], [5.4641, 0.0, 6.5], [7.6497, -6.205, 7.6942], [9.8354, -2.0683, 7.6942], [5.4641, 4.1367, 8.8883], [12.0211, 0.0, 6.5], [7.6497, 2.0683, 7.6942], [3.2785, -2.0683, 7.6942], [5.4641, -4.1367, 8.8883], [9.8411, -0.6551, 9.9748], [1.0874, 0.6551, 9.9747], [9.8224, -3.4721, 10.0852], [7.6631, -4.8013, 10.0848], [5.4582, 5.4437, 11.3045], [5.4533, 2.8014, 11.3489], [3.2878, 3.485, 12.4159], [7.6412, -3.4855, 12.4155], [3.3499, 0.6699, 12.4575], [7.5787, -0.6692, 12.4571], [11.9617, -1.3479, 13.7734], [9.8613, -0.6132, 14.8404], [1.0681, 0.6141, 14.8401], [9.7562, -3.4257, 14.8449], [7.7305, -4.8478, 14.8446], [3.2591, -0.6706, 9.9689], [7.6692, 0.6706, 9.9687], [3.2721, -3.4645, 10.1079], [7.6564, 3.4646, 10.1077], [5.4756, -2.8019, 11.3486], [5.4708, -5.4445, 11.3039], [9.8284, 3.4748, 12.3891], [7.658, 4.7988, 12.3894], [9.7825, 0.6629, 12.516], [1.1466, -0.6633, 12.5163], [5.5245, -6.9266, 13.7732], [5.1435, -2.1209, 15.292], [3.1737, -0.6667, 14.9011], [7.7552, 0.6679, 14.9015], [3.2503, -3.5058, 14.9466], [7.6784, 3.5051, 14.9461], [5.785, 2.1221, 15.3017], [7.6454, -2.0717, 10.0843], [3.2831, 2.0717, 10.0845], [5.4642, 0.0, 11.1652], [7.6877, -6.2261, 12.4513], [9.7977, -2.0474, 12.4521], [5.4492, 4.1933, 13.6927], [7.6148, -2.0628, 14.6921], [3.3159, 2.063, 14.6933], [7.6364, 6.1981, 10.0863], [9.8489, 2.0753, 10.0864], [12.0215, -0.0002, 11.3468], [7.6237, 2.0774, 12.5309], [3.3064, -2.0771, 12.5317], [5.4804, -4.1952, 13.6929], [7.6687, 6.1598, 14.6882], [9.818, 2.1137, 14.6878], [5.4647, 0.003, 13.9264]]}}}, {"form": 2, "energy, eV": {"r²SCAN": 0.73, "PBEsol": 0.65, "RPBE": 0.7}, "in r²SCAN": {"parts": [{"part": "Ta on Si's site", "site's depth under the top": 0.1}, {"part": "Si adatom", "height over the top": 0.83, "straight beneath": "Ta, 4.4 down", "neighbours": {"Si": "1 at 2.35, 1 at 2.48, 1 at 2.57", "Ta": "1 at 2.53"}}], "the parts' distances from each other, from an antisite's lattice site": [2.64]}}, {"form": 3, "energy, eV": {"r²SCAN": 1.08, "PBEsol": 0.91, "RPBE": 0.91}, "in r²SCAN": {"parts": [{"part": "Ta on Si's site", "site's depth under the top": 0.1}, {"part": "Si adatom", "height over the top": 1.0, "straight beneath": "no atom", "neighbours": {"Si": "1 at 2.42, 1 at 2.70", "Ta": "2 at 2.54, 1 at 3.00"}}], "the parts' distances from each other, from an antisite's lattice site": [2.82]}}, {"form": 4, "energy, eV": {"r²SCAN": 1.42, "PBEsol": 1.27, "RPBE": 1.29}, "in r²SCAN": {"parts": [{"part": "Ta adatom", "height over the top": 1.0, "straight beneath": "Ta, 4.6 down", "neighbours": {"Si": "2 at 2.51, 2 at 2.54"}}]}}, {"form": 5, "energy, eV": {"r²SCAN": 1.95, "PBEsol": 1.74, "RPBE": 1.74}, "in r²SCAN": {"parts": [{"part": "Ta adatom", "height over the top": 0.77, "straight beneath": "no atom", "neighbours": {"Si": "1 at 2.40, 1 at 2.46, 1 at 2.52", "Ta": "1 at 2.87, 1 at 2.91"}}]}}, {"form": 6, "energy, eV": {"r²SCAN": 2.22, "PBEsol": 2.13, "RPBE": 2.02}, "in r²SCAN": {"parts": [{"part": "Si vacancy", "site's depth under the top": 0.1}, {"part": "Si adatom", "straight beneath": "no atom", "neighbours": {"Ta": "1 at 2.49, 1 at 2.63, 1 at 2.77", "Si": "1 at 2.52, 1 at 2.53, 1 at 2.91"}}, {"part": "Ta adatom", "straight beneath": "Ta, 4.6 down", "neighbours": {"Si": "1 at 2.49, 2 at 2.53, 1 at 2.54, 1 at 2.60", "Ta": "1 at 3.05"}, "moment": 0.29}], "the parts' distances from each other": [5.26, 4.47, 2.49]}}, {"form": 7, "energy, eV": {"r²SCAN": 2.8, "PBEsol": 2.63, "RPBE": 2.44}, "in r²SCAN": {"parts": [{"part": "Ta adatom", "height over the top": 1.63, "straight beneath": "no atom", "neighbours": {"Si": "2 at 2.37", "Ta": "2 at 2.80"}}]}}, {"form": 8, "energy, eV": {"r²SCAN": 2.86, "PBEsol": 2.81, "RPBE": 2.66}, "in r²SCAN": {"parts": [{"part": "Si vacancy", "site's depth under the top": 0.1}, {"part": "Si adatom", "height over the top": 0.92, "straight beneath": "no atom", "neighbours": {"Si": "1 at 2.42, 1 at 2.47", "Ta": "1 at 2.46, 1 at 2.66, 1 at 2.74"}}, {"part": "Ta adatom", "height over the top": 0.94, "straight beneath": "Ta, 4.6 down", "neighbours": {"Si": "1 at 2.46, 1 at 2.50, 2 at 2.55", "Ta": "1 at 3.00"}, "moment": 0.18}], "the parts' distances from each other": [2.79, 2.34, 2.46]}}], "hops, with energies likewise": [{"hop": 1, "from form": 2, "to form": 3, "moves": ["Si goes 2.14 Å"], "saddle, eV": {"r²SCAN": 1.12, "PBEsol": 0.97, "RPBE": 0.94}}, {"hop": 2, "from form": 5, "to form": 4, "moves": ["Ta goes 2.08 Å"], "saddle, eV": {"r²SCAN": 2.18, "PBEsol": 1.97, "RPBE": 1.99}}, {"hop": 3, "from form": 6, "to form": 3, "moves": ["Si goes 2.38 Å, from Si's site to Si's site", "Ta goes 2.29 Å, from off the sites to Si's site"], "saddle, eV": {"r²SCAN": 3.02, "PBEsol": 2.84, "RPBE": 2.78}}, {"hop": 4, "from form": 6, "to form": 8, "moves": ["Si goes 2.42 Å, from Si's site to Si's site"], "saddle, eV": {"r²SCAN": 3.05, "PBEsol": 2.95, "RPBE": 2.83}}, {"hop": 5, "from form": 5, "to form": 5, "moves": ["Ta goes 4.43 Å"], "saddle, eV": {"r²SCAN": 3.08, "PBEsol": 2.86, "RPBE": 2.79}, "r²SCAN Vineyard prefactor from form 1, THz": 1.6}, {"hop": 6, "from form": 4, "to form": 8, "moves": ["Si goes 2.75 Å, from Si's site to off the sites"], "saddle, eV": {"r²SCAN": 3.21, "PBEsol": 3.12, "RPBE": 3.02}}, {"hop": 7, "from form": 7, "to form": 2, "moves": ["Si goes 2.44 Å, from Si's site to off the sites", "Ta goes 2.09 Å, from off the sites to Si's site"], "saddle, eV": {"r²SCAN": 3.66, "PBEsol": 3.51, "RPBE": 3.27}, "r²SCAN Vineyard prefactor from form 1, THz": 1.5}], "directions": {"along [001]": {"the hops in one period of r²SCAN's route, each in some orientation and sense": [7, 1, 3, 4, 6, 6, 4, 3, 1, 7], "limiting hop": {"r²SCAN": 7, "PBEsol": 7, "RPBE": 7}, "migration barrier, eV": {"r²SCAN": 3.66, "PBEsol": 3.51, "RPBE": 3.27, "spread": "0.39 eV, or 11% of their mean size"}, "form 1 isn't on this route, whose barrier from its own lowest form is, in eV": {"r²SCAN": 2.93, "PBEsol": 2.85, "RPBE": 2.58}, "activation energy, with its formation, eV": {"r²SCAN": 4.7, "PBEsol": 4.64, "RPBE": 4.29, "spread": "0.40 eV, or 9% of their mean size"}, "rates": {"r²SCAN unstable mode, i THz": 4.2, "r²SCAN Vineyard prefactor from form 1, in the fixed cell, THz": 1.5, "log10 of the passages over one such saddle each way, per second, over the number of defects in the lowest form": {"100 °C": {"r²SCAN": -37.3, "PBEsol": -35.2, "RPBE": -32.0, "spread": 5.3}, "300 °C": {"r²SCAN": -20.0, "PBEsol": -18.7, "RPBE": -16.6, "spread": 3.4}, "400 °C": {"r²SCAN": -15.2, "PBEsol": -14.1, "RPBE": -12.3, "spread": 2.9}}}, "log10 of the defect's own diffusion coefficient at 300 °C, in cm²/s": {"r²SCAN": -34.7, "PBEsol": -33.3, "RPBE": -31.3}, "log10 of δD, in cm³/s": {"100 °C": {"r²SCAN": -72.7, "PBEsol": -72.0, "RPBE": -67.3, "spread": 5.4}, "300 °C": {"r²SCAN": -50.6, "PBEsol": -50.1, "RPBE": -47.1, "spread": 3.5}, "400 °C": {"r²SCAN": -44.5, "PBEsol": -44.1, "RPBE": -41.5, "spread": 3.0}}, "limiting saddle, in r²SCAN": {"moving atoms": [{"element": "Si", "off the straight line": 0.06, "neighbours": {"Si": "1 at 2.28, 1 at 2.43", "Ta": "1 at 2.42, 1 at 2.67"}, "Bader charge": -0.39}, {"element": "Ta", "off the straight line": 0.15, "neighbours": {"Si": "2 at 2.42", "Ta": "1 at 2.75, 1 at 2.86"}, "Bader charge": 0.33}], "structure": {"elements, in order": "Si16Ta8Si32Ta17", "positions": [[5.4641, 5.4473, 6.5], [5.4641, 2.8261, 6.5], [3.2785, 3.4814, 7.635], [7.6497, -3.4814, 7.635], [3.2785, 0.6553, 7.7533], [7.6497, -0.6553, 7.7533], [5.4641, 1.3106, 8.8883], [12.0211, -1.3106, 8.8883], [5.4641, -2.8261, 6.5], [5.4641, -5.4473, 6.5], [9.8354, 3.4814, 7.635], [7.6497, 4.792, 7.635], [9.8354, 0.6553, 7.7533], [1.0928, -0.6553, 7.7533], [12.0211, 1.3106, 8.8883], [5.4641, -1.3106, 8.8883], [5.4641, 0.0, 6.5], [7.6497, -6.205, 7.6942], [9.8354, -2.0683, 7.6942], [5.4641, 4.1367, 8.8883], [12.0211, 0.0, 6.5], [7.6497, 2.0683, 7.6942], [3.2785, -2.0683, 7.6942], [5.4641, -4.1367, 8.8883], [9.8343, -0.6622, 9.973], [1.0924, 0.6591, 9.9722], [9.8202, -3.472, 10.0868], [7.6604, -4.7936, 10.0904], [5.479, 5.4141, 11.2592], [5.4555, 2.8186, 11.3033], [3.2564, 3.4979, 12.3874], [7.6455, -3.4834, 12.3915], [3.2679, 0.6615, 12.5095], [7.6988, -0.6606, 12.4904], [5.4444, 1.3883, 13.7274], [12.0785, -1.5015, 13.5525], [1.1142, 0.6186, 14.8623], [9.8478, -3.372, 14.8902], [7.6793, -4.739, 14.8802], [3.2849, -0.6538, 9.9824], [7.6461, 0.6577, 9.9715], [3.2706, -3.4797, 10.0913], [7.6692, 3.4725, 10.0747], [5.4637, -2.8117, 11.3216], [5.4586, -5.4179, 11.302], [9.8321, 3.4888, 12.4177], [7.6575, 4.7719, 12.3919], [9.8633, 0.6629, 12.5076], [1.0721, -0.6152, 12.5285], [5.4692, -6.7805, 13.7468], [5.4158, -1.3543, 13.7746], [3.2963, -0.563, 14.79], [7.5055, 0.5815, 14.6613], [3.2458, -3.5006, 14.8835], [7.6634, 3.527, 14.8872], [11.0794, -0.2372, 15.1695], [7.6401, -2.0671, 10.0881], [3.2786, 2.0706, 10.079], [5.4701, 0.0026, 11.3142], [7.6511, -6.1983, 12.4862], [9.8369, -2.103, 12.4094], [5.451, 4.1256, 13.64], [7.7536, -2.0154, 14.7242], [3.1967, 2.1319, 14.6786], [7.6575, 6.1989, 10.0807], [9.8397, 2.0607, 10.1076], [12.0152, 0.0046, 11.2657], [7.6769, 2.0609, 12.4663], [3.2302, -2.0546, 12.4708], [5.4648, -4.1084, 13.671], [7.7418, 6.204, 14.7002], [9.7169, 2.0195, 14.7739], [8.996, -0.2217, 16.3921]]}}}, "across [001]": {"the hops in one period of r²SCAN's route, each in some orientation and sense": [5, 2, 2], "limiting hop": {"r²SCAN": 5, "PBEsol": 5, "RPBE": 5}, "migration barrier, eV": {"r²SCAN": 3.08, "PBEsol": 2.86, "RPBE": 2.79, "spread": "0.29 eV, or 10% of their mean size"}, "form 1 isn't on this route, whose barrier from its own lowest form is, in eV": {"r²SCAN": 1.66, "PBEsol": 1.59, "RPBE": 1.5}, "activation energy, with its formation, eV": {"r²SCAN": 4.12, "PBEsol": 3.99, "RPBE": 3.81, "spread": "0.31 eV, or 8% of their mean size"}, "rates": {"r²SCAN unstable mode, i THz": 1.6, "r²SCAN Vineyard prefactor from form 1, in the fixed cell, THz": 1.6, "log10 of the passages over one such saddle each way, per second, over the number of defects in the lowest form": {"100 °C": {"r²SCAN": -29.4, "PBEsol": -26.4, "RPBE": -25.5, "spread": 3.9}, "300 °C": {"r²SCAN": -14.9, "PBEsol": -13.0, "RPBE": -12.3, "spread": 2.6}, "400 °C": {"r²SCAN": -10.9, "PBEsol": -9.2, "RPBE": -8.7, "spread": 2.2}}}, "log10 of the defect's own diffusion coefficient at 300 °C, in cm²/s": {"r²SCAN": -29.1, "PBEsol": -27.1, "RPBE": -26.5}, "log10 of δD, in cm³/s": {"100 °C": {"r²SCAN": -64.4, "PBEsol": -62.7, "RPBE": -60.2, "spread": 4.2}, "300 °C": {"r²SCAN": -45.0, "PBEsol": -43.9, "RPBE": -42.3, "spread": 2.7}, "400 °C": {"r²SCAN": -39.6, "PBEsol": -38.7, "RPBE": -37.3, "spread": 2.3}}, "limiting saddle, in r²SCAN": {"moving atoms": [{"element": "Ta", "off the straight line": 0.5, "neighbours": {"Ta": "1 at 2.54", "Si": "2 at 2.55"}, "Bader charge": 0.32}], "structure": {"elements, in order": "Si16Ta8Si32Ta17", "positions": [[5.4641, 5.4473, 6.5], [5.4641, 2.8261, 6.5], [3.2785, 3.4814, 7.635], [7.6497, -3.4814, 7.635], [3.2785, 0.6553, 7.7533], [7.6497, -0.6553, 7.7533], [5.4641, 1.3106, 8.8883], [12.0211, -1.3106, 8.8883], [5.4641, -2.8261, 6.5], [5.4641, -5.4473, 6.5], [9.8354, 3.4814, 7.635], [7.6497, 4.792, 7.635], [9.8354, 0.6553, 7.7533], [1.0928, -0.6553, 7.7533], [12.0211, 1.3106, 8.8883], [5.4641, -1.3106, 8.8883], [5.4641, 0.0, 6.5], [7.6497, -6.205, 7.6942], [9.8354, -2.0683, 7.6942], [5.4641, 4.1367, 8.8883], [12.0211, 0.0, 6.5], [7.6497, 2.0683, 7.6942], [3.2785, -2.0683, 7.6942], [5.4641, -4.1367, 8.8883], [9.8436, -0.6577, 9.9753], [1.092, 0.6576, 9.9809], [9.8178, -3.4758, 10.0716], [7.6577, -4.8025, 10.0811], [5.4631, 5.4743, 11.2563], [5.4651, 2.799, 11.2563], [3.2663, 3.4691, 12.4011], [7.6606, -3.4927, 12.395], [3.2781, 0.6446, 12.5426], [7.6558, -0.6438, 12.4963], [5.4981, 1.3374, 13.7053], [11.9871, -1.3375, 13.7054], [9.8447, -0.5765, 14.7551], [1.1137, 0.6158, 14.8245], [9.8342, -3.4604, 15.0141], [7.7088, -4.8105, 14.846], [3.2793, -0.6576, 9.9809], [7.6416, 0.6577, 9.9753], [3.2706, -3.4709, 10.0811], [7.6674, 3.4758, 10.0715], [5.471, -2.8274, 11.3161], [5.4572, -5.446, 11.3161], [9.8245, 3.4926, 12.395], [7.6619, 4.8042, 12.4011], [9.8294, 0.6437, 12.4963], [1.0931, -0.6447, 12.5426], [5.5184, -6.8925, 13.791], [5.4097, -1.3809, 13.791], [3.2576, -0.6157, 14.8246], [7.6405, 0.5765, 14.755], [3.2194, -3.4629, 14.8459], [7.6509, 3.4604, 15.0142], [7.6477, -2.0755, 10.0811], [3.2782, 2.0703, 10.0766], [5.4546, -0.0133, 11.3016], [7.6696, -6.2075, 12.458], [9.8243, -2.0733, 12.4656], [5.4641, 4.1366, 13.594], [7.7243, -2.0802, 14.6646], [3.3036, 2.1114, 14.7522], [7.65, 6.203, 10.0766], [9.8375, 2.0755, 10.0811], [12.0305, 0.0133, 11.3016], [7.6609, 2.0733, 12.4655], [3.2586, -2.0658, 12.458], [5.4641, -4.1367, 13.6698], [7.6247, 6.1619, 14.7521], [9.7608, 2.0802, 14.6647], [5.4641, 4.1367, 16.1316]]}}}}, "for reference, copper's adatom on (111), calculated alike": {"migration barrier, eV": {"r²SCAN": 0.05, "PBEsol": 0.05, "RPBE": 0.05}, "activation energy, with its formation, eV": {"r²SCAN": 0.94, "PBEsol": 0.99, "RPBE": 0.75}}, "doubts": ["Some of these results are doubtful; see the notes after them."], "notes_on_the_results": {"doubts": ["The potential's search left paths untried or unsettled that might be lower.", "The search found other magnetic states, lower by up to 0.04 eV in r²SCAN. Their energies are used, but their structures weren't relaxed again. r²SCAN tends to overstate metals' magnetism.", "In r²SCAN the Si adatom on (11-20) forms for under 0.15 eV, so in equilibrium this face wouldn't stay as it was cut.", "In r²SCAN the Ta vacancy on (11-20) forms for under 0.15 eV, so in equilibrium this face wouldn't stay as it was cut."]}, "run_times": ["r²SCAN relaxation of the crystal, and its stresses in each functional, in the DFT code (9 atoms): 90 s on 16 vCPUs (AMD EPYC).", "r²SCAN relaxation of the clean face in the DFT code (36 atoms): 85 s on 16 vCPUs (Intel Xeon).", "r²SCAN relaxation, 7 runs (72 to 73 atoms): 9 to 18 s each on one H100.", "r²SCAN single point, with a search for lower electronic states, in the DFT code, 11 runs (72 to 73 atoms): 20 to 50 s each on one H100.", "PBEsol single point, with a search for lower electronic states, in the DFT code, 11 runs (72 to 73 atoms): 13 to 31 s each on one H100.", "RPBE single point, with a search for lower electronic states, in the DFT code, 11 runs (72 to 73 atoms): 13 to 27 s each on one H100.", "r²SCAN vibrations in the DFT code (72 atoms): 72 s on one H100.", "search for forms and paths on a learned potential (73 atoms): 5,461 s on 16 vCPUs (AMD EPYC).", "r²SCAN single points on proposed structures in the DFT code, 4 runs (73 atoms): 136 to 261 s each on 16 vCPUs (AMD EPYC, Intel Xeon).", "r²SCAN relaxation, 3 runs (73 atoms): 47 to 90 s each on 16 vCPUs (AMD EPYC, Intel Xeon).", "r²SCAN climbing-image elastic band in the DFT code, 2 runs (73 atoms): 638 to 697 s each on 16 vCPUs (AMD EPYC, Intel Xeon).", "r²SCAN climbing-image elastic band in the DFT code, 9 runs (73 atoms): 21 to 42 s each on one H100.", "r²SCAN single point, with a search for lower electronic states, in the DFT code, 5 runs (73 atoms): 256 to 1,069 s each on 16 vCPUs (AMD EPYC, Intel Xeon).", "PBEsol single point, with a search for lower electronic states, in the DFT code, 5 runs (73 atoms): 102 to 393 s each on 16 vCPUs (AMD EPYC, Intel Xeon).", "RPBE single point, with a search for lower electronic states, in the DFT code, 5 runs (73 atoms): 136 to 474 s each on 16 vCPUs (AMD EPYC, Intel Xeon).", "r²SCAN vibrations, for some of the atoms, in the DFT code, 8 runs (73 atoms): 72 to 84 s each on one H100.", "search for forms and paths on a learned potential (73 atoms): 3,495 s on 32 vCPUs (AMD EPYC).", "r²SCAN single points on proposed structures in the DFT code, 4 runs (73 atoms): 9 to 18 s each on one H100."]}